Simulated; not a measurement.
{"formula": "TaTe4I", "space_group": "P-1", "property": "point defect", "of": {"defect": "F on I's site"}, "method": {"name": "r²SCAN+rVV10 supercell at one k-point, searched from several starting structures in PBEsol, corrected for its size, and set against HSE06's band edges", "program": "VASP 6.6.1, with our DFT code for the band edges and the permittivity, and pydefect 0.10.1 for the correction"}, "notes": ["An electron that might trap itself beside it wasn't sought. Only the nearest neighbours are listed, so longer bonds may be left out."], "caution": "Some of these results are doubtful; see the notes after them.", "values": {"stable_charges": null, "transition_levels": null, "formation_energy_with_fermi_level_at_valence_band_top_eV": null, "formation_energy_with_fermi_level_in_mid_gap_eV": null}, "structure": {"cell": {"a": 6.729, "b": 7.918, "c": 8.568, "alpha": 112.53, "beta": 102.53, "gamma": 101.03}, "sites": [["Ta", "2i", 0.2495, 0.0013, 0.4989], ["Te", "2i", 0.0315, 0.8773, 0.7069], ["Te", "2i", 0.1198, 0.3288, 0.6704], ["Te", "2i", 0.3836, 0.8568, 0.1916], ["Te", "2i", 0.4614, 0.7483, 0.5751], ["I", "2i", 0.2489, 0.4004, 0.0728]], "relaxed_in": "r²SCAN+rVV10", "starting_structure": "a calculated one from the Materials Project"}, "ground_state": {"method": "r²SCAN+rVV10", "program": "our DFT code", "energy_above_hull_meV_per_atom": 0, "magnetic_order": "none"}, "notes_on_the_results": {"notes": ["Charges from +2 to −2 were calculated, in a supercell of 48 atoms whose images lie 11.3 Å apart. There, at one mean-value k-point, away from Γ, VASP relaxed 20 defect structures with PBEsol, and then, with r²SCAN+rVV10, the best at each charge that the defect held. A relaxation stops, often at its first step in the second functional, once it is predicted to gain under 4 meV more in the first or 8 meV in the second, and that gain is counted. One that runs out of steps may have up to 50 meV left. The size correction (after Kumagai and Oba) uses a static permittivity of 10 to 39 by axis, from our DFT code's perturbation theory with r²SCAN. That functional gives this crystal a direct gap of only 0.50 eV, so the permittivity is a rough one, from a coarse k-mesh that avoids the points of high symmetry.", "The band edges are HSE06's, by our DFT code, 0.7 eV apart. Aligned by the mean electrostatic potential, HSE06's valence-band top lies 0.21 eV below r²SCAN+rVV10's, and its conduction-band bottom 0.03 eV above r²SCAN+rVV10's, whose gap is 0.44 eV with the supercell's settings. These values leave out spin–orbit coupling, which narrows the ground state's gap by 0.08 eV. Unless it is said below, a deep level stays put while those edges move, so its depth changes by that edge's shift.", "The defect's levels aren't settled, since not every starting structure settled in the search for a distortion that traps a hole there.", "What follows is what came out all the same, and none of it is settled. The states that are counted give no level in the gap.", "At a charge of 0, it has 2 Te at 2.23 to 2.57 Å, where I had 2 Te at 3.16 to 3.23 Å, and lies 1.1 Å off the site.", "At a charge of +2 it can rearrange, but the best such structure that was found misses being stable by 0.27 eV where it comes nearest: it has 2 Te at 2.30 to 2.48 Å and 1 I at 2.71 Å, where I had 2 Te at 3.16 to 3.23 Å (of which 2 Te are now 3.89 to 4.25 Å away), and lies 3.3 Å off the site, and one I atom has moved 1.5 Å away from the defect's site.", "Formation energy, not settled: 1.65 eV with the Fermi level in mid-gap (1.65 eV at the valence-band top and 1.65 eV at the conduction-band bottom), with chemical potentials, counted from the elements at 0 K, of −3.89 eV for F and −0.42 eV for I, in equilibrium with elemental Te, solid TaTe₄ from the Materials Project and solid TaF₅ from the Materials Project. By these energies the crystal can't form from I₂ at 1000 K and 1 bar (−1.06 eV for I), so the growth that needs the least of that gas is taken, whether or not it is the best.", "Not every starting structure settled in the search for a distortion that traps a hole at a charge of 0, so a lower state at a charge of +1 may have been missed.", "The remaining notes are on the crystal's structure and ground state.", "In r²SCAN+rVV10, a gap as narrow as this crystal's is often half the real one, or less."], "on_the_method": {"known_error": "This sort of defect wasn't checked systematically, but donors' levels deeper than 0.1 eV were 0.4 eV from measured ones on average, and anion vacancies' 0.6 eV; formation energies were 0.5 eV off for Schottky and Frenkel pairs, nearly all in halides, and a like calculation of neutral oxygen vacancies was 0.8 eV off."}}, "run_times": {"this_property": ["Our DFT code, r²SCAN single point (12 atoms, 36 k-points): 15 s on 4 vCPUs (AMD EPYC).", "Our DFT code, r²SCAN single point (12 atoms, 120 k-points): 14 s on 16 vCPUs (AMD EPYC).", "Our DFT code, r²SCAN single point with band energies, 3 runs (12 atoms, 72 k-points): from 12 s (bands at 30 k-points) to 35 s (bands at 204 k-points) on 16 vCPUs (AMD EPYC), summing to 64 s.", "Our DFT code, HSE06 single point with band energies (12 atoms, 48 k-points, bands at 5 k-points): 3.3 min on 32 vCPUs (AMD EPYC).", "Our DFT code, HSE06 single point (12 atoms, 48 k-points): 2.1 min on 32 vCPUs (AMD EPYC).", "Our DFT code, r²SCAN single point with band energies (12 atoms, 60 k-points, bands at 4 k-points): 28 s on 4 vCPUs (AMD EPYC).", "Our DFT code, r²SCAN DFPT permittivity and Born charges with their ground state (12 atoms, 36 k-points): 7.5 min on 16 vCPUs (AMD EPYC).", "Our DFT code, r²SCAN DFPT Γ-point phonons with their ground state (12 atoms, 36 k-points): 67 s on 16 vCPUs (AMD EPYC).", "pydefect, finite-size charge corrections, 18 runs: 2 to 4 s each on 4 vCPUs, summing to 62 s.", "Its runs, timed or not, include those on the perfect crystal, and any on an element, but not those behind its hull of competing phases."]}}